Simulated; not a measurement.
{"formula": "SrV(PO4)2", "space_group": "C2/m", "property": "relaxed structure and formation energy", "method": {"name": "r²SCAN+U (U = 1 eV on V)", "program": "dft", "known_error": "On oxides and halides with a U in our tests, it missed measured formation enthalpies by 0.03 eV per atom and volumes by 1% on average. Its competing phases and elements may have used any of our builds. Put on one zero, their energies agreed within 0.13 meV per atom in nine of ten, but about one magnetic run in fifty ended in another state."}, "notes": ["The hull is built from a list of measured and predicted phases of these elements, in the same method. Most of those were relaxed by a learned potential and then loosely by DFT, which in a few left the potential's cell as it was.", "The energies of the metals with a U, and of O₂, F₂ and Cl₂, each have a shift that is fitted to measured formation enthalpies.", "A label such as O1 counts that element's sites, in the structure's order.", "The formation energy is relative to fcc Sr (ferromagnetic in r²SCAN, unlike the real metal; the moments lower that metal by about 8 meV per Sr atom), V's fitted energy, black P (measured enthalpies usually start from red P or else from white P, which lies higher) and O₂'s fitted energy.", "Our list of phases has no other structure of this formula, so none was compared.", "Its gap is called direct or indirect in the zone of the magnetic cell, which is twice as large as the crystal's primitive cell and folds its bands.", "In our tests on six oxides and oxyhalides of Ti or V with one d electron, the gap in r²SCAN with a U was 0.1 to 0.7 eV too narrow in three, but about 0.8 too wide in the three whose measured gaps are only 0.1 to 0.2 eV.", "r²SCAN+U can choose the wrong magnetic order, or give one to a crystal that really has none.", "A U can give moments to a compound with one d electron that really has none, as it does the metal SrVO₃, and VO₂, whose ions really pair."], "caution": "Some of these results are doubtful; see the notes after them.", "structure": {"cell": {"a": 7.96, "b": 5.2, "c": 7.368, "beta": 94.61}, "sites": [["Sr", "2a", 0, 0, 0], ["V", "2c", 0, 0, 0.5], ["P", "4i", 0.3688, 0, 0.7158], ["O", "4i", 0.2277, 0, 0.5579], ["O", "4i", 0.3055, 0, 0.903], ["O", "8j", 0.0242, 0.2558, 0.3071]], "relaxed_in": "r²SCAN+U (U = 1 eV on V)", "before_relaxation": {"source": "a calculated one from the Open Quantum Materials Database", "space_group": "C2/m", "cell": {"a": 7.971, "b": 5.206, "c": 7.319, "beta": 94.14}, "sites": [["Sr", "2a", 0, 0, 0], ["V", "2c", 0, 0, 0.5], ["P", "4i", 0.3676, 0, 0.7184], ["O", "4i", 0.2306, 0, 0.556], ["O", "4i", 0.3035, 0, 0.908], ["O", "8j", 0.0234, 0.2555, 0.3034]]}}, "values": {"formation_energy_eV_per_atom": -2.797, "energy_above_hull_meV_per_atom": 0, "band_gap_eV": 1.53, "gap_is_direct": false, "least_direct_gap_eV": 1.57, "density_g_per_cm3": 3.59, "volume_Å3_per_atom": 12.67, "magnetic_order": "antiferromagnetic", "kind_of_order_is_decided_in_this_method": true, "net_moment_μB_per_formula_unit": 0.0, "dimensions_of_bonding": 3, "is_polar": false, "nearest_neighbours_Å": {"P–O": 1.51, "V–O": 1.83, "Sr–O": 2.59}, "neighbours": {"Sr": "10 O (2 at 2.59, 4 at 2.62 and 4 at 3.08 Å)", "V": "6 O (2 at 1.83 and 4 at 1.97 Å) [VO₆ octahedron, angles 85 to 95°]", "P": "4 O (1 at 1.51 and 3 at 1.55 Å)", "O1": "1 P at 1.55 Å and 1 V at 1.83 Å (P–O–V 145°)", "O2": "1 P at 1.51 Å and 3 Sr (1 at 2.59 and 2 at 3.08 Å)", "O3": "1 P at 1.55 Å, 1 V at 1.97 Å (P–O–V 136°) and 1 Sr at 2.62 Å"}, "shortest_distances_of_other_pairs_Å": {"Sr–P": 3.45, "Sr–V": 3.68}, "lowest_mixture_of_other_formulas": [{"formula": "Sr(VO)3(P2O7)2", "space_group": "P2_12_12_1", "share_of_atoms": 0.694, "formation_energy_eV_per_atom": -2.63, "structure_is_from": "the Materials Project"}, {"formula": "Sr2P2O7", "space_group": "Pnma", "share_of_atoms": 0.306, "formation_energy_eV_per_atom": -3.117, "structure_is_from": "the Materials Project"}], "energy_above_that_mixture_meV_per_atom": -19}, "notes_on_the_results": {"notes": ["A learned potential took the relaxation's first steps, and DFT finished it. Its relaxation looked for no distortion of lower symmetry, except any that an order of spins or orbitals brings. A separate calculation of its harmonic phonons, in the same method, gave an imaginary mode. That may mean that the crystal would distort at 0 K, but in a metal or a magnet it can also be only an error of that calculation. These values are for the structure as given.", "Through its 10 O, Sr shares edges with 6 Sr, 2 V and 4 P, and corners with 2 P. Through its 6 O, V shares edges with 2 Sr, and corners with 6 P. Through its 4 O, P shares edges with 2 Sr, and corners with 1 Sr and 3 V.", "The relaxed crystal is itself among the listed phases, one from OQMD.", "Occupations of the d shells' natural orbitals, out of 1 for each spin, with U = 1 eV on V: V, majority 0.99, 0.33, 0.29, 0.23, 0.21 and minority 0.30, 0.26, 0.18, 0.17, 0.10.", "The electrons with a U may settle in several states, and this is the lowest that a search found in this cell."]}, "run_times": {"relaxation_and_ground_state": ["The learned potential PET-OMat, first guess at the structure, which DFT may not use (12 atoms): 12 s on 4 vCPUs (AMD EPYC).", "r²SCAN+U single point, 11 runs: from 8 s (12 atoms, 64 k-points, light settings) to 19 s (24 atoms, 30 k-points, spin-polarised, light settings) on 4 vCPUs (AMD EPYC), summing to 2.6 min.", "r²SCAN+U single point, 5 runs (spin-polarised): from 7 s (24 atoms, 36 k-points, light settings) to 16 s (24 atoms, 128 k-points) on 16 vCPUs (AMD EPYC), summing to 50 s.", "r²SCAN+U search for the lowest filling of the orbitals, 2 runs (spin-polarised, light settings): 12 s (12 atoms, 18 k-points) and 12 s (24 atoms, 12 k-points) on 4 vCPUs (AMD EPYC).", "r²SCAN+U relaxation (12 atoms, 64 k-points, spin-polarised, 9 steps): 12 s on 16 vCPUs (AMD EPYC).", "r²SCAN+U single point with band energies, 3 runs (24 atoms, 128 k-points, spin-polarised): from 24 s (bands at 30 k-points) to 38 s (bands at 146 k-points) on 16 vCPUs (AMD EPYC), summing to 96 s.", "Together these used 55 vCPU-minutes."]}}